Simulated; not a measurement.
{"formula": "YAl3(BO3)4", "space_group": "R32", "property": "point defect", "of": {"defect": "Si on Al's site"}, "method": {"name": "r²SCAN supercell at one k-point, searched from several starting structures in PBEsol, relaxed in VASP, given its energies by single points in our DFT code, corrected for its size, and set against HSE06's band edges", "program": "VASP 6.6.1 for the supercells' structures, with our DFT code for their energies, our DFT code for the band edges and the permittivity, and pydefect 0.10.1 for the correction", "known_error": "Twenty donors' levels were 0.15 eV from measured ones on average, but the seven deeper than 0.1 eV were 0.4 off and the worst 1.4; formation energies were 0.5 eV off for Schottky and Frenkel pairs, nearly all in halides, and a like calculation of neutral oxygen vacancies was 0.8 eV off. All those tests but the oxygen vacancies' had VASP's energies for the supercells, and not our DFT code's. The cells weren't relaxed again in our DFT code, which would usually change the energies only slightly. A capture's relaxation and emission peak are more sensitive to that."}, "notes": ["Charges from +1 to −1 were calculated, in a supercell of 120 atoms whose images lie 11.0 Å apart. There, at one mean-value k-point, away from Γ, VASP relaxed eleven defect structures with PBEsol, and then, with r²SCAN, the best at each charge that the defect held. A relaxation stops, often at its first step in the second functional, once it is predicted to gain under 4 meV more in the first or 8 meV in the second, and that gain is counted. One that runs out of steps may have up to 50 meV left. The size correction (after Kumagai and Oba) uses a static permittivity of 9.8 to 10.9 by axis.", "The remaining notes are on the crystal's structure and ground state.", "The gap in r²SCAN is typically 20 to 30% too narrow, by our tests."], "caution": "Some of these results are doubtful; see the notes after them.", "structure": {"cell": {"a": 9.286, "c": 7.225}, "sites": [["Y", "3a", 0, 0, 0], ["Al", "9d", 0.4442, 0, 0], ["B", "3b", 0, 0, 0.5], ["B", "9e", 0.557, 0, 0.5], ["O", "9e", 0.1488, 0, 0.5], ["O", "9e", 0.4087, 0, 0.5], ["O", "18f", 0.0331, 0.816, 0.1881]], "relaxed_in": "r²SCAN", "starting_structure": "a calculated one from the Materials Project"}, "values": {"host_band_gap_eV": 7.37, "stable_charges": [1, 0, -1], "transition_levels": [{"charges": "+1/0", "above_valence_band_eV": 6.27, "below_conduction_band_eV": 1.09}, {"charges": "0/-1", "above_valence_band_eV": 6.84, "below_conduction_band_eV": 0.53}], "formation_energy_with_fermi_level_at_valence_band_top_eV": {"+1": -3.13, "0": 3.14, "-1": 9.98}, "formation_energy_with_fermi_level_in_mid_gap_eV": 0.55, "growth_for_these_energies": {"favours_the_defect": "most", "chemical_potentials_from_elements_at_0_K_eV": {"Si": -0.79, "Al": -2.31}, "in_equilibrium_with": ["solid YBO₃ from the Materials Project", "solid B₆O from the Materials Project", "solid SiO₂ from the Materials Project", "solid YB₃O₆ (structure by analogy)"]}, "unpaired_electrons": {"+1": 0, "0": 1, "-1": 0}, "capture_of_a_carrier": {"charge_before": 0, "captures": "hole", "zero_phonon_line_eV": 6.27, "relaxation_energy_eV": 2.34, "mean_phonon_energy_meV": 89, "huang_rhys_factor": null, "classical_barrier_to_nonradiative_capture_eV": null, "emission_peak_if_radiative_eV": 3.94, "emission_width_at_300_K_eV": 1.11}}, "ground_state": {"method": "r²SCAN", "program": "our DFT code", "energy_above_hull_meV_per_atom": 0, "magnetic_order": "none"}, "notes_on_the_results": {"notes": ["Aligned by the mean electrostatic potential, HSE06's valence-band top lies 0.94 eV below r²SCAN's, and its conduction-band bottom 0.32 eV above r²SCAN's, whose gap is 6.11 eV with the supercell's settings. Unless it is said below, a deep level stays put while those edges move, so its depth changes by that edge's shift.", "The formation energies and levels are from single points in our DFT code with r²SCAN, at the same k-point, on the structures that VASP relaxed: the perfect cell's and the defect's at charges of +1, 0 and −1. The elements' energies are our DFT code's too, as the chemical potentials are. The structures, the spins, the orbitals that decide which states count and the relaxation that follows a capture are VASP's. So are r²SCAN's own gap and band edges above, and the energy by which the perfect crystal traps a carrier, which therefore compares only roughly with the energies here.", "At a charge of +1, it has 6 O at 1.76 to 1.83 Å, where Al had 6 O at 1.86 to 1.93 Å. At a charge of 0, with one unpaired electron and 76% of the atoms' spin on one Y and one B, it has 6 O at 1.75 to 1.86 Å, where Al had 6 O at 1.86 to 1.93 Å. At a charge of −1, it has 4 O at 1.80 to 2.18 Å, where Al had 6 O at 1.86 to 1.93 Å (of which 2 O are now 2.46 Å away), and 2 O atoms have moved 0.7 Å away from the defect's site.", "At a charge of 0 the defect can capture a hole from the valence-band top, which frees 6.27 eV. The atoms then move, by 3.9 amu^½ Å in mass-weighted distance, and give 2.34 eV to phonons, so the emission peaks at 3.94 eV. Of that relaxation, 0.40 eV is the correction for the cell's size, mostly for the ions' polarisation beyond it. The motion and its forces are only those within the cell. By the forces that set off that motion, the phonons' mean energy is 89 meV. That makes the band 1.07 eV wide at half its height in the cold, and 1.11 eV at 300 K. The classical barrier to capture and the Huang–Rhys factor are too sensitive to the small forces that were left on the initial structure to be given. Any error in HSE06's gap passes into these energies. Stiff modes rule the phonons' mean energy, so a Huang–Rhys factor made from it would be a lower bound. The hole is taken from its band's edge, though by this method it first traps itself in this crystal, by 1.00 eV, which would lower the zero-phonon line by as much. In our tests in GaN, this method's emission peaks were 0.15 to 0.9 eV too low.", "O₂ is taken as no richer than at 1000 K and 1 bar, and all else is at 0 K. With the Fermi level less than 3.13 eV above the valence-band top its energy is below zero, so it would form until it had pushed the Fermi level back.", "By this method, the last electron at a charge of −1 is bound hardly more deeply, if at all, than one that traps itself in the perfect crystal, which gains 1.07 eV with its self-interaction avoided. So it may belong or pass to the host, and that charge may not be stable. Only the nearest neighbours are listed, so longer bonds may be left out. HSE06 often makes so wide a gap too narrow, by a few tenths of an eV or, in the widest, by over 2 eV, so levels may lie further from one edge or both than is given, and one just inside the true gap may be missed. The edges' error also passes into the formation energies of charged states, and of those with a shallow or localised carrier."]}, "run_times": {"this_property": ["Our DFT code, r²SCAN single point, 5 runs: from 9 s (20 atoms, 4×4×4 k-mesh) to 55 s (120 atoms, 1 k-point, spin-polarised) on 4 vCPUs, summing to 2.5 min.", "Our DFT code, HSE06 single point with band energies (20 atoms, 28 k-points, bands at 4 k-points): 42 s on 16 vCPUs (AMD EPYC).", "Our DFT code, r²SCAN single point with band energies (20 atoms, 100 k-points, bands at 4 k-points): 10 s on 4 vCPUs (AMD EPYC).", "Our DFT code, r²SCAN DFPT Γ-point phonons, permittivity and Born charges with their ground state (20 atoms, 4×4×4 k-mesh, further k-points of its own for the field's response): 20 s on 16 vCPUs (AMD EPYC).", "pydefect, finite-size charge corrections, 12 runs: 2 s each on 4 vCPUs (Intel Xeon), summing to 24 s.", "Its runs, timed or not, include those on the perfect crystal, and any on an element, but not those behind its hull of competing phases."]}}